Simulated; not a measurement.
{"material": "amorphous Ca₀.₉Sc₀.₁O₁.₀₅ on Si", "family": "amorphous insulators on silicon, germanium and other cubic channels", "design": {"channel": "Si", "host": "Ca", "guest": "Sc", "share": 0.1, "nitrogen": 0}, "what": "one periodic stack of amorphous Ca₀.₉Sc₀.₁O₁.₀₅ and Si(001), with two interfaces", "formula": "Ca54Sc6O79Si88", "method": "A stack is periodic, with two abrupt interfaces on Si(001), and has no native oxide, interlayer, hydrogen or fixed charge. The insulator has just enough extra anions to take the electrons of the faces' cut bonds. The insulator was melted and quenched between the faces by the learned potential PET-MAD, with every mass set to 25 u, under restraints that keep the channel whole, its back bonds free of anions, the anions apart and the film unpolarised. Then r²SCAN relaxed it for up to about eight steps at one k-point, with the channel's inner planes held, and lined up the two sides by the potentials at their atoms. The insulator's edges are medians over 6 cells of the glass alone, which PET-MAD quenched and r²SCAN relaxed. They are from PBE0 with 1/ε∞ of exact exchange, in one snapshot of PET-MAD's zero-point and 300 K vibrations. The channel's edges are HSE06's at r²SCAN's lattice, with the valence edge raised as spin–orbit coupling raises r²SCAN's. The code is our DFT code, but for the channel's lattice and spin–orbit shift and the glass's ε∞, which are VASP's.", "check_against_measurements": {"summary": "This method failed its check, against internal photoemission from one group on 12 channels and photoemission from seven groups on silicon. Between channels, a change in the insulator's conduction edge over the channel's valence edge was 0.68 eV off (root mean square), where 0.5 was allowed and predicting no change gives 0.70. A change of insulator was 0.69 eV off for electrons, against 0.64, and 0.87 for holes, against 0.92. Without silica, both were about twice as far off as predicting no change. Against internal photoemission, the conduction edges of insulators other than silica lay 0.5 eV too low on silicon, on average, and 0.5 eV too high on germanium. Barriers for holes were 0.7 eV too high on average, and Al₂O₃'s and HfO₂'s on silicon 0.9 to 2.3 eV too high. Nine of the alloy channels weren't compared, SiGe among them. The channel's gap, which the barrier for electrons subtracts, is unchecked, as are the density, the permittivity and the bonds.", "properties": {}}, "caveats": ["The potential feels no long-range field, and it sets where the ions near the interface end up, and so the interface's dipole. Melting eight pairs again in r²SCAN moved their mean barriers by up to 0.7 eV, and the standard errors leave that out.", "A stack has a gap if r²SCAN gives it over 0.3 eV at its one k-point. The others are averaged in, and the mean is unsound if they are the majority.", "By our own rule, a cell is partly crystallised if its cations' strongest Bragg peak is over half a perfect crystal's. Glassy ones have 0.15 to 0.4 of it, and some lie between.", "The hybrid's gaps of these glasses can miss those of real films by about 2 eV either way. Silica's is 9.9 eV against a measured 8.9 (Afanas'ev and Stesmans, 2000)."], "this_stack": {"electron_barrier_ev": 1.529, "hole_barrier_ev": 2.327, "r2scan_gap_at_one_k_point_ev": 1.146}, "mean_of_all_stacks": {"electron_barrier_ev": 1.365, "hole_barrier_ev": 2.49, "percent_with_a_gap": 90.0}, "partly_crystallised": false, "strongest_bragg_peak_of_the_cations": 0.211, "mean_atom_of_the_channel_faces": {"bonds_to_insulator_anions": 2.0, "bonds_to_insulator_cations": 0.0, "bonds_along_the_face": 0.0, "share_with_under_four_bonds": 0.0}, "largest_force_left_ev_angstrom": 0.418, "quench_ps": 13.8, "structure_from_learned_potential": {"lattice_angstrom": [[10.88, 0.0, 0.0], [0.0, 10.88, 0.0], [0.0, 0.0, 35.322]], "sites_fractional": [["Si", 0.0235, 0.0272, 0.3862], ["Si", 0.2396, 0.2354, 0.3852], ["Si", 0.9832, 0.4804, 0.3907], ["Si", 0.2704, 0.7677, 0.3847], ["Si", 0.4908, 0.9687, 0.382], ["Si", 0.7709, 0.2748, 0.3879], ["Si", 0.5244, 0.5264, 0.3841], ["Si", 0.7343, 0.7299, 0.3882], ["Si", 0.1265, 0.3788, 0.3486], ["Si", 0.3831, 0.1247, 0.3479], ["Si", 0.1249, 0.8771, 0.3483], ["Si", 0.3785, 0.6277, 0.3457], ["Si", 0.6315, 0.3799, 0.3476], ["Si", 0.8759, 0.1303, 0.3483], ["Si", 0.6333, 0.8663, 0.345], ["Si", 0.8788, 0.623, 0.3502], ["Si", 0.0022, 0.2527, 0.3087], ["Si", 0.2516, 0.0018, 0.3088], ["Si", 0.9997, 0.75, 0.31], ["Si", 0.2506, 0.501, 0.3087], ["Si", 0.5042, 0.2533, 0.3092], ["Si", 0.7534, 0.0024, 0.3088], ["Si", 0.5014, 0.7505, 0.3066], ["Si", 0.7546, 0.5034, 0.3086], ["Si", 0.125, 0.125, 0.2695], ["Si", 0.375, 0.375, 0.2695], ["Si", 0.125, 0.625, 0.2695], ["Si", 0.375, 0.875, 0.2695], ["Si", 0.625, 0.125, 0.2695], ["Si", 0.875, 0.375, 0.2695], ["Si", 0.625, 0.625, 0.2695], ["Si", 0.875, 0.875, 0.2695], ["Si", 0.0, 0.0, 0.231], ["Si", 0.25, 0.25, 0.231], ["Si", 0.0, 0.5, 0.231], ["Si", 0.25, 0.75, 0.231], ["Si", 0.5, 0.0, 0.231], ["Si", 0.75, 0.25, 0.231], ["Si", 0.5, 0.5, 0.231], ["Si", 0.75, 0.75, 0.231], ["Si", 0.125, 0.375, 0.1925], ["Si", 0.375, 0.125, 0.1925], ["Si", 0.125, 0.875, 0.1925], ["Si", 0.375, 0.625, 0.1925], ["Si", 0.625, 0.375, 0.1925], ["Si", 0.875, 0.125, 0.1925], ["Si", 0.625, 0.875, 0.1925], ["Si", 0.875, 0.625, 0.1925], ["Si", 0.0, 0.25, 0.154], ["Si", 0.25, 0.0, 0.154], ["Si", 0.0, 0.75, 0.154], ["Si", 0.25, 0.5, 0.154], ["Si", 0.5, 0.25, 0.154], ["Si", 0.75, 0.0, 0.154], ["Si", 0.5, 0.75, 0.154], ["Si", 0.75, 0.5, 0.154], ["Si", 0.125, 0.125, 0.1155], ["Si", 0.375, 0.375, 0.1155], ["Si", 0.125, 0.625, 0.1155], ["Si", 0.375, 0.875, 0.1155], ["Si", 0.625, 0.125, 0.1155], ["Si", 0.875, 0.375, 0.1155], ["Si", 0.625, 0.625, 0.1155], ["Si", 0.875, 0.875, 0.1155], ["Si", 0.0011, 0.9975, 0.076], ["Si", 0.251, 0.2485, 0.0761], ["Si", 0.9975, 0.5013, 0.0778], ["Si", 0.247, 0.752, 0.0762], ["Si", 0.4997, 0.9993, 0.0763], ["Si", 0.7491, 0.2498, 0.0786], ["Si", 0.4988, 0.5013, 0.076], ["Si", 0.7496, 0.7492, 0.0754], ["Si", 0.1144, 0.3688, 0.0402], ["Si", 0.3793, 0.1274, 0.0365], ["Si", 0.1235, 0.8749, 0.0347], ["Si", 0.3663, 0.6216, 0.0377], ["Si", 0.6311, 0.3763, 0.0396], ["Si", 0.8655, 0.1188, 0.0403], ["Si", 0.6162, 0.8666, 0.0365], ["Si", 0.8779, 0.6246, 0.0369], ["Si", 0.9696, 0.2609, 0.0028], ["Si", 0.2729, 0.9856, 0.9976], ["Si", 0.0187, 0.7229, 0.9951], ["Si", 0.2185, 0.5081, 0.0022], ["Si", 0.5309, 0.2363, 0.0004], ["Si", 0.7258, 0.0108, 0.0005], ["Si", 0.4672, 0.7622, 0.9969], ["Si", 0.7716, 0.4789, 0.9997], ["O", 0.5035, 0.255, 0.6549], ["O", 0.7088, 0.0229, 0.5847], ["Ca", 0.7212, 0.7307, 0.9428], ["O", 0.071, 0.1284, 0.7484], ["Ca", 0.8222, 0.4775, 0.5692], ["Ca", 0.0729, 0.8565, 0.7043], ["O", 0.2762, 0.2794, 0.4278], ["Sc", 0.4422, 0.3115, 0.8456], ["O", 0.9667, 0.2903, 0.4924], ["Sc", 0.2446, 0.01, 0.5302], ["Ca", 0.751, 0.2806, 0.4931], ["Ca", 0.6497, 0.1256, 0.9196], ["Ca", 0.9521, 0.314, 0.6347], ["O", 0.7272, 0.0958, 0.7015], ["O", 0.879, 0.376, 0.9881], ["Ca", 0.7985, 0.5354, 0.8524], ["O", 0.3837, 0.4597, 0.8873], ["Ca", 0.3606, 0.1825, 0.6124], ["Ca", 0.2622, 0.4759, 0.7698], ["Ca", 0.158, 0.1928, 0.6922], ["O", 0.3604, 0.1425, 0.7243], ["Ca", 0.4899, 0.0243, 0.8454], ["O", 0.5052, 0.2943, 0.9594], ["Ca", 0.1106, 0.6092, 0.6039], ["Ca", 0.3571, 0.9379, 0.7198], ["Ca", 0.5408, 0.5137, 0.4797], ["O", 0.9398, 0.7899, 0.8264], ["Ca", 0.8286, 0.9362, 0.6287], ["O", 0.2447, 0.7266, 0.8821], ["O", 0.1989, 0.8425, 0.5041], ["O", 0.2059, 0.1857, 0.5161], ["O", 0.8499, 0.2729, 0.5674], ["Ca", 0.0463, 0.2314, 0.552], ["Ca", 0.2772, 0.1463, 0.7845], ["O", 0.1297, 0.6225, 0.9854], ["O", 0.0542, 0.0142, 0.5573], ["O", 0.4626, 0.1892, 0.888], ["O", 0.5593, 0.3499, 0.7308], ["Ca", 0.5515, 0.7283, 0.7738], ["O", 0.137, 0.2717, 0.8923], ["O", 0.9618, 0.7713, 0.9554], ["O", 0.1306, 0.1322, 0.3947], ["O", 0.5166, 0.7273, 0.4954], ["Ca", 0.0192, 0.9615, 0.7905], ["O", 0.3293, 0.5004, 0.4975], ["Sc", 0.1121, 0.1124, 0.8656], ["Ca", 0.6628, 0.2335, 0.5993], ["Ca", 0.9529, 0.3539, 0.9195], ["Ca", 0.2614, 0.5023, 0.4389], ["O", 0.7733, 0.9634, 0.9595], ["Ca", 0.9277, 0.663, 0.7736], ["Ca", 0.7817, 0.1847, 0.8419], ["O", 0.3776, 0.8731, 0.3941], ["Ca", 0.5966, 0.1442, 0.7543], ["Ca", 0.7587, 0.0062, 0.44], ["Ca", 0.3739, 0.3101, 0.5217], ["O", 0.2777, 0.332, 0.8154], ["Ca", 0.3123, 0.2706, 0.9305], ["O", 0.782, 0.7908, 0.4271], ["Ca", 0.031, 0.7936, 0.5494], ["O", 0.3971, 0.0354, 0.4951], ["O", 0.9827, 0.9958, 0.4296], ["O", 0.5067, 0.7052, 0.9563], ["O", 0.985, 0.0303, 0.6692], ["Ca", 0.9633, 0.4924, 0.4917], ["O", 0.771, 0.2598, 0.7822], ["O", 0.7234, 0.6204, 0.793], ["O", 0.2487, 0.3832, 0.7107], ["Sc", 0.9118, 0.1069, 0.7143], ["O", 0.9794, 0.6744, 0.7114], ["Ca", 0.0282, 0.7387, 0.8829], ["O", 0.0413, 0.5278, 0.4304], ["O", 0.6264, 0.121, 0.989], ["O", 0.72, 0.5289, 0.96], ["O", 0.5484, 0.9967, 0.4233], ["O", 0.0675, 0.9621, 0.896], ["O", 0.7335, 0.8115, 0.6687], ["O", 0.8829, 0.9317, 0.7419], ["O", 0.0083, 0.1983, 0.9637], ["O", 0.7088, 0.0724, 0.4963], ["Ca", 0.0559, 0.4811, 0.7059], ["O", 0.1504, 0.2072, 0.6251], ["O", 0.9862, 0.5235, 0.8802], ["Ca", 0.4918, 0.1852, 0.4474], ["O", 0.4877, 0.2263, 0.5676], ["O", 0.4588, 0.4747, 0.4211], ["O", 0.0035, 0.5703, 0.5503], ["O", 0.2627, 0.0164, 0.8439], ["O", 0.5088, 0.8211, 0.8288], ["O", 0.9384, 0.2905, 0.7004], ["O", 0.6877, 0.0191, 0.8658], ["Ca", 0.0461, 0.8155, 0.4577], ["Ca", 0.291, 0.8, 0.8154], ["Ca", 0.1036, 0.1889, 0.4613], ["O", 0.0117, 0.5012, 0.6447], ["O", 0.9768, 0.7885, 0.6147], ["Ca", 0.4969, 0.6163, 0.8512], ["O", 0.4856, 0.1798, 0.8057], ["O", 0.3664, 0.871, 0.985], ["O", 0.8786, 0.3745, 0.401], ["Ca", 0.4076, 0.8645, 0.4618], ["O", 0.8979, 0.8321, 0.504], ["Sc", 0.4151, 0.3016, 0.7012], ["Ca", 0.9943, 0.9924, 0.9526], ["O", 0.3882, 0.619, 0.794], ["O", 0.6928, 0.6726, 0.8837], ["O", 0.7575, 0.519, 0.504], ["Ca", 0.8731, 0.6541, 0.6575], ["Ca", 0.7303, 0.8303, 0.8427], ["Sc", 0.7203, 0.9123, 0.7134], ["O", 0.2302, 0.7229, 0.4266], ["Ca", 0.7291, 0.7257, 0.4897], ["Ca", 0.169, 0.4453, 0.8585], ["Ca", 0.3285, 0.6058, 0.9283], ["Ca", 0.1218, 0.9948, 0.619], ["Ca", 0.3297, 0.681, 0.5262], ["O", 0.7574, 0.4023, 0.631], ["O", 0.2282, 0.0404, 0.9575], ["O", 0.3254, 0.9952, 0.5819], ["Ca", 0.5494, 0.0513, 0.5388], ["O", 0.27, 0.4451, 0.9645], ["O", 0.7659, 0.2898, 0.8992], ["O", 0.5967, 0.4244, 0.8444], ["O", 0.5594, 0.9067, 0.7406], ["O", 0.9865, 0.1423, 0.8276], ["Ca", 0.6051, 0.4158, 0.9149], ["O", 0.2517, 0.9048, 0.6666], ["O", 0.5466, 0.3138, 0.4895], ["Ca", 0.2659, 0.9184, 0.9044], ["O", 0.0518, 0.4866, 0.7757], ["O", 0.7133, 0.214, 0.4253], ["O", 0.2051, 0.8833, 0.7619], ["Ca", 0.3706, 0.8371, 0.6186], ["Ca", 0.977, 0.2905, 0.7776], ["Ca", 0.6993, 0.3108, 0.6841], ["O", 0.2838, 0.698, 0.5866], ["Ca", 0.8482, 0.0207, 0.5374], ["Ca", 0.6487, 0.4235, 0.7821], ["O", 0.628, 0.627, 0.4001]]}, "structure_after_r2scan": {"lattice_angstrom": [[10.88, 0.0, 0.0], [0.0, 10.88, 0.0], [0.0, 0.0, 35.322]], "sites_fractional": [["Si", 0.0209, 0.0281, 0.3851], ["Si", 0.2335, 0.2381, 0.3829], ["Si", 0.9843, 0.4859, 0.3887], ["Si", 0.2724, 0.7708, 0.3858], ["Si", 0.4829, 0.9795, 0.382], ["Si", 0.7757, 0.2783, 0.3848], ["Si", 0.5241, 0.5244, 0.3826], ["Si", 0.7265, 0.7338, 0.3885], ["Si", 0.124, 0.3821, 0.347], ["Si", 0.3779, 0.1284, 0.346], ["Si", 0.1249, 0.8764, 0.3487], ["Si", 0.3773, 0.6299, 0.3462], ["Si", 0.6319, 0.3809, 0.3458], ["Si", 0.8763, 0.13, 0.3466], ["Si", 0.627, 0.8719, 0.3461], ["Si", 0.8756, 0.6291, 0.3506], ["Si", 0.0023, 0.253, 0.3077], ["Si", 0.2495, 0.0006, 0.3083], ["Si", 0.9996, 0.7508, 0.3097], ["Si", 0.2517, 0.5027, 0.3083], ["Si", 0.504, 0.2538, 0.3082], ["Si", 0.7514, 0.0013, 0.3086], ["Si", 0.5012, 0.7516, 0.3069], ["Si", 0.7562, 0.5062, 0.308], ["Si", 0.125, 0.125, 0.2695], ["Si", 0.375, 0.375, 0.2695], ["Si", 0.125, 0.625, 0.2695], ["Si", 0.375, 0.875, 0.2695], ["Si", 0.625, 0.125, 0.2695], ["Si", 0.875, 0.375, 0.2695], ["Si", 0.625, 0.625, 0.2695], ["Si", 0.875, 0.875, 0.2695], ["Si", 0.0, 0.0, 0.231], ["Si", 0.25, 0.25, 0.231], ["Si", 0.0, 0.5, 0.231], ["Si", 0.25, 0.75, 0.231], ["Si", 0.5, 0.0, 0.231], ["Si", 0.75, 0.25, 0.231], ["Si", 0.5, 0.5, 0.231], ["Si", 0.75, 0.75, 0.231], ["Si", 0.125, 0.375, 0.1925], ["Si", 0.375, 0.125, 0.1925], ["Si", 0.125, 0.875, 0.1925], ["Si", 0.375, 0.625, 0.1925], ["Si", 0.625, 0.375, 0.1925], ["Si", 0.875, 0.125, 0.1925], ["Si", 0.625, 0.875, 0.1925], ["Si", 0.875, 0.625, 0.1925], ["Si", 0.0, 0.25, 0.154], ["Si", 0.25, 0.0, 0.154], ["Si", 0.0, 0.75, 0.154], ["Si", 0.25, 0.5, 0.154], ["Si", 0.5, 0.25, 0.154], ["Si", 0.75, 0.0, 0.154], ["Si", 0.5, 0.75, 0.154], ["Si", 0.75, 0.5, 0.154], ["Si", 0.125, 0.125, 0.1155], ["Si", 0.375, 0.375, 0.1155], ["Si", 0.125, 0.625, 0.1155], ["Si", 0.375, 0.875, 0.1155], ["Si", 0.625, 0.125, 0.1155], ["Si", 0.875, 0.375, 0.1155], ["Si", 0.625, 0.625, 0.1155], ["Si", 0.875, 0.875, 0.1155], ["Si", 0.0017, 0.9973, 0.0762], ["Si", 0.2511, 0.2487, 0.0766], ["Si", 0.9978, 0.501, 0.0779], ["Si", 0.2482, 0.7512, 0.0759], ["Si", 0.5001, 0.9994, 0.0768], ["Si", 0.7494, 0.2499, 0.079], ["Si", 0.4987, 0.5018, 0.0761], ["Si", 0.7495, 0.7494, 0.0757], ["Si", 0.1155, 0.3684, 0.0405], ["Si", 0.3803, 0.1283, 0.0375], ["Si", 0.1252, 0.8765, 0.0347], ["Si", 0.3673, 0.6208, 0.0368], ["Si", 0.6322, 0.3774, 0.0403], ["Si", 0.8662, 0.1189, 0.0409], ["Si", 0.6167, 0.8675, 0.0368], ["Si", 0.8775, 0.6252, 0.0374], ["Si", 0.9705, 0.2608, 0.0035], ["Si", 0.2764, 0.9883, 0.9982], ["Si", 0.0187, 0.7246, 0.9962], ["Si", 0.2162, 0.508, 0.0019], ["Si", 0.5319, 0.2368, 0.002], ["Si", 0.7258, 0.0129, 0.0013], ["Si", 0.4685, 0.7648, 0.997], ["Si", 0.773, 0.4783, 0.0001], ["O", 0.513, 0.2652, 0.6557], ["O", 0.711, 0.0222, 0.5866], ["Ca", 0.7259, 0.7311, 0.9447], ["O", 0.0785, 0.1295, 0.7504], ["Ca", 0.8001, 0.4656, 0.567], ["Ca", 0.0819, 0.8649, 0.708], ["O", 0.2719, 0.2862, 0.425], ["Sc", 0.4495, 0.3147, 0.8481], ["O", 0.9569, 0.3142, 0.4845], ["Sc", 0.2371, 0.0289, 0.5326], ["Ca", 0.7489, 0.2738, 0.4906], ["Ca", 0.6622, 0.1247, 0.9206], ["Ca", 0.9754, 0.3247, 0.6394], ["O", 0.7358, 0.1052, 0.704], ["O", 0.8805, 0.3759, 0.9885], ["Ca", 0.8018, 0.5328, 0.8558], ["O", 0.3916, 0.4635, 0.8884], ["Ca", 0.369, 0.199, 0.6131], ["Ca", 0.2731, 0.4793, 0.7741], ["Ca", 0.1731, 0.2087, 0.699], ["O", 0.3711, 0.1504, 0.7265], ["Ca", 0.4981, 0.0279, 0.8484], ["O", 0.5007, 0.2995, 0.9621], ["Ca", 0.0932, 0.5963, 0.5997], ["Ca", 0.3676, 0.9456, 0.7202], ["Ca", 0.5428, 0.5246, 0.4796], ["O", 0.9503, 0.7949, 0.828], ["Ca", 0.8349, 0.9237, 0.6276], ["O", 0.25, 0.7276, 0.8837], ["O", 0.2056, 0.8667, 0.5021], ["O", 0.1866, 0.1979, 0.5148], ["O", 0.8201, 0.259, 0.5542], ["Ca", 0.0282, 0.2883, 0.543], ["Ca", 0.2874, 0.1449, 0.7879], ["O", 0.1272, 0.6229, 0.9859], ["O", 0.0502, 0.0192, 0.5626], ["O", 0.475, 0.194, 0.8907], ["O", 0.574, 0.3529, 0.7318], ["Ca", 0.5588, 0.7367, 0.7758], ["O", 0.1427, 0.2722, 0.8944], ["O", 0.9611, 0.7724, 0.9564], ["O", 0.1281, 0.1332, 0.3938], ["O", 0.51, 0.7476, 0.496], ["Ca", 0.0257, 0.9665, 0.7928], ["O", 0.334, 0.5031, 0.4961], ["Sc", 0.1175, 0.1128, 0.8682], ["Ca", 0.6667, 0.2255, 0.5998], ["Ca", 0.9603, 0.357, 0.9215], ["Ca", 0.2607, 0.5047, 0.438], ["O", 0.7752, 0.9665, 0.9602], ["Ca", 0.9356, 0.6639, 0.7774], ["Ca", 0.7918, 0.188, 0.8436], ["O", 0.3754, 0.8798, 0.3958], ["Ca", 0.6066, 0.1504, 0.757], ["Ca", 0.7495, 0.012, 0.4363], ["Ca", 0.3798, 0.2928, 0.5157], ["O", 0.2851, 0.3328, 0.8183], ["Ca", 0.3126, 0.2634, 0.9338], ["O", 0.767, 0.7975, 0.4277], ["Ca", 0.0499, 0.8154, 0.5525], ["O", 0.3924, 0.0571, 0.5021], ["O", 0.9757, 0.9988, 0.4282], ["O", 0.511, 0.7095, 0.9565], ["O", 0.9833, 0.0257, 0.6696], ["Ca", 0.9447, 0.5194, 0.4895], ["O", 0.7798, 0.267, 0.7847], ["O", 0.7299, 0.6256, 0.7958], ["O", 0.2657, 0.3954, 0.7149], ["Sc", 0.9215, 0.1104, 0.7151], ["O", 0.9901, 0.683, 0.7156], ["Ca", 0.0329, 0.7395, 0.8849], ["O", 0.0418, 0.5331, 0.4283], ["O", 0.6267, 0.1228, 0.989], ["O", 0.7203, 0.5276, 0.9604], ["O", 0.5349, 0.0264, 0.4224], ["O", 0.0722, 0.9621, 0.8984], ["O", 0.7447, 0.8125, 0.672], ["O", 0.8888, 0.9413, 0.7444], ["O", 0.011, 0.1982, 0.9645], ["O", 0.7191, 0.0531, 0.4955], ["Ca", 0.073, 0.4934, 0.7102], ["O", 0.169, 0.2232, 0.6347], ["O", 0.9923, 0.5247, 0.8816], ["Ca", 0.5, 0.2421, 0.4313], ["O", 0.4936, 0.2323, 0.566], ["O", 0.4629, 0.4628, 0.4194], ["O", 0.9983, 0.4942, 0.5532], ["O", 0.2698, 0.0191, 0.847], ["O", 0.5164, 0.8262, 0.8309], ["O", 0.9549, 0.2958, 0.7033], ["O", 0.6975, 0.022, 0.8666], ["Ca", 0.0556, 0.8234, 0.4576], ["Ca", 0.2992, 0.8044, 0.8179], ["Ca", 0.0941, 0.201, 0.4585], ["O", 0.0272, 0.5106, 0.6504], ["O", 0.9565, 0.7617, 0.6101], ["Ca", 0.5059, 0.6198, 0.8532], ["O", 0.4929, 0.1815, 0.8081], ["O", 0.3678, 0.873, 0.9843], ["O", 0.8806, 0.3788, 0.3978], ["Ca", 0.4047, 0.8966, 0.4647], ["O", 0.9248, 0.7939, 0.5037], ["Sc", 0.4277, 0.309, 0.7031], ["Ca", 0.9954, 0.9928, 0.9545], ["O", 0.3984, 0.6243, 0.7961], ["O", 0.7015, 0.6777, 0.8853], ["O", 0.7439, 0.5406, 0.5057], ["Ca", 0.8825, 0.6564, 0.6615], ["Ca", 0.7398, 0.8321, 0.8443], ["Sc", 0.7289, 0.9206, 0.7149], ["O", 0.2322, 0.7223, 0.4272], ["Ca", 0.7276, 0.7501, 0.4928], ["Ca", 0.1779, 0.4465, 0.8619], ["Ca", 0.335, 0.6062, 0.9299], ["Ca", 0.1292, 0.0261, 0.6227], ["Ca", 0.3244, 0.69, 0.5218], ["O", 0.776, 0.3826, 0.6288], ["O", 0.2357, 0.0485, 0.9583], ["O", 0.3156, 0.0117, 0.5857], ["Ca", 0.5567, 0.0539, 0.5379], ["O", 0.2619, 0.445, 0.9632], ["O", 0.7742, 0.2922, 0.9004], ["O", 0.6035, 0.4275, 0.8462], ["O", 0.5686, 0.9145, 0.7423], ["O", 0.995, 0.1445, 0.8293], ["Ca", 0.6052, 0.4107, 0.9168], ["O", 0.2524, 0.9074, 0.6682], ["O", 0.551, 0.3206, 0.4837], ["Ca", 0.27, 0.9182, 0.9068], ["O", 0.0623, 0.4897, 0.7784], ["O", 0.7168, 0.2203, 0.4226], ["O", 0.2198, 0.8938, 0.7641], ["Ca", 0.345, 0.8396, 0.6162], ["Ca", 0.9854, 0.2936, 0.7796], ["Ca", 0.7096, 0.3094, 0.6844], ["O", 0.2408, 0.7217, 0.5788], ["Ca", 0.8523, 0.0492, 0.5422], ["Ca", 0.6559, 0.4292, 0.7842], ["O", 0.6241, 0.626, 0.3994]]}, "definitions": "The barrier for holes is the channel's valence edge less the insulator's, and that for electrons is the insulator's conduction edge less the channel's. By our own rule, the glass's valence edge passes over one filled level for every 20 anions, which in oxides usually puts it 0.2 to 0.7 eV under the highest, and with nitrogen can put it further. Its conduction edge passes over up to as many empty levels that are spread over fewer than ten atoms.", "run_times": ["r²SCAN and HSE06 on the channel's crystal in our DFT code (8 atoms): 26 s on 16 vCPUs (Intel Xeon).", "melt, quench and vibrations of the glass with PET-MAD, 6 runs (115 atoms): 2,684 to 2,909 s each on 4 vCPUs (AMD EPYC).", "r²SCAN relaxation of the glass in our DFT code, 6 runs (115 atoms): 146 to 559 s each on 16 vCPUs (AMD EPYC, Intel Xeon).", "levels of the glass in our DFT code, once with HSE06 and twice with dielectric-dependent PBE0, 6 runs (115 atoms): 338 to 557 s each on 16 vCPUs (AMD EPYC, Intel Xeon).", "melt and quench of the insulator on the channel with PET-MAD, 10 runs (227 atoms): 669 to 2,847 s each on 16 vCPUs (AMD EPYC, Intel Xeon).", "r²SCAN relaxation of the stack in our DFT code, 10 runs (227 atoms): 162 to 442 s each on 16 vCPUs (AMD EPYC, Intel Xeon)."]}